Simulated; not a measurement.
{"step": "HCO* → CO* + H*", "face": "tetragonal MoSi₂(110)", "about": "Part of a network of reactions for the thermal atomic layer deposition of MoSi2 on itself. The slab was cut from the crystal at rev-vdW-DF2's lattice (a = 3.215, c = 7.867 Å), and is 6.8 Å thick, with its lowest 50% of atoms held and Mo and Si outermost. In rev-vdW-DF2 its surface energy is 8% above that of the lowest face that was tried, (112), at chemical potentials midway between those of the film's equilibria with its two neighbouring solids. In rev-vdW-DF2's tests of this slab with Cl, CO and an adatom, a finer k-mesh than the energies' moved an energy of adsorption by up to 0.005 eV (0.2%), a wider cell (where the site was the same) by 0.007 eV (0.3%), and more held layers by 0.04 eV (2.1%), where the percentages are of those energies' mean size. The film is taken to be this form of the crystal, though it may grow in another, or be amorphous.", "method": "Plane-wave PAW DFT in our DFT code. rev-vdW-DF2 made the structures and vibrations, from starts that learned potentials proposed, and r²SCAN+rVV10, optB88-vdW and RPBE are single points on those structures. optB88-vdW is close kin to rev-vdW-DF2, so their agreement shows little, and RPBE has no dispersion, so it binds large fragments too weakly. A star marks what is adsorbed. Each fragment is alone in its cell on a clean face, where a film that grows is crowded and rough. Energies are electronic, with no zero-point energy unless they say so. The slab is Mo28Si56, with its lowest 42 atoms held, in a cell of 1.25 nm² by 22.5 Å, with a dipole correction. Its k-mesh is 2×2 shifted for structures and 3×3 for energies, which are extrapolated from a Gaussian smearing of 0.2 eV. Each energy had a search for lower electronic states. rev-vdW-DF2's also tested for a magnet, and the other methods have spin only where it found one. Wavenumbers are with the slab held still, so by the reduced mass the stretch of a bond to one of its atoms is too low, by up to about half where that atom is much the lighter. Reactants and products are each at their lowest found, and apart, from runs that aren't among those timed here. Atoms count as bonded within 1.22 times the sum of their covalent radii plus 0.1 Å, and hollows of different stacking aren't told apart.", "search": "The learned potential PET-MAD began 18 scans and 40 guesses with the bonds half made, and refined the lowest, which it also tried at 24 other places. Another learned potential climbed from 32 copies of the lowest tops. DFT tried 3 of the lowest paths, and a lower one may exist. Moves between sites and conformers are taken to be faster than the step. One calculator jumped between all these structures, which is the likely cause of any warning on its trajectory's energy.", "known_errors": ["Against 15 barriers of small molecules on Ru, Rh, Ir and NiAl, derived from measurements (three are those of functionals that match molecular beams, one of them RPBE), the mean absolute error was 0.41 eV (46% of the mean size) in rev-vdW-DF2, 0.50 (55%) in r²SCAN+rVV10, 0.35 (39%) in optB88-vdW and 0.16 (18%) in RPBE. On average rev-vdW-DF2 put the 7 from the gas 0.56 eV (77%) too low, the 5 splittings on the surface 0.29 eV (31%) too low and the 3 recombinations 0.28 eV (22%) too high. In rev-vdW-DF2, 29 differences between them of over 0.2 eV (0.87 on average) were 58% off, and 86% had the right sign. So rev-vdW-DF2 missed our pass mark (0.2 eV and 25%, with differences under 50% off and 85% right in sign). RPBE met it. Trends between faces are barely tested. No measured case had a halogen, a precursor or a large ligand, or was on Mo or a silicide.", "A random 162 steps were searched again on PET-MAD alone, about three times as hard and from another seed. In rev-vdW-DF2 its top was over 0.1 eV lower (about 14% of a typical barrier) in 24, and that much higher in 11. Only 10 of the lower ones were converged saddles that lead to the products, and those were at most 0.5 eV lower.", "As a test of the program alone, VASP made r²SCAN+rVV10 single points on the same structures for 1099 steps of smaller fragments without spin. Its barriers differed from our DFT code's by a mean 0.004 eV (0.6% of their mean size), and by at most 0.03."], "outcome": "The top is a saddle that was converged on DFT's forces, with a negative curvature along its mode. DFT relaxations from its two sides gave the structures before and after it. Those could stop at 0.05 eV/Å, so either may be a shelf and no true minimum.", "top_above_the_reactants_eV": {"rev-vdW-DF2": 1.04, "r²SCAN+rVV10": 1.2, "optB88-vdW": 1.05, "RPBE": 0.81, "range": "0.39 eV, 38% of their mean size (0.16 eV without RPBE)"}, "reaction_energy_eV": {"rev-vdW-DF2": -0.16, "r²SCAN+rVV10": -0.02, "optB88-vdW": -0.19, "RPBE": -0.45, "range": "0.43 eV, 210% of their mean size (0.17 eV without RPBE)", "signs": "too near zero to tell"}, "rates": {"about": "By transition-state theory, at kT/h over the highest in free energy of the top and the two sides, with no tunnelling, diffusion or count of equivalent paths. Where two fragments meet, a constant is per site, and is to be multiplied by both coverages. The adsorbate's atoms vibrate harmonically on a rigid slab, with imaginary modes and those under 50 cm⁻¹ raised to that, which understates the entropy of what is loosely bound.", "°C": [200, 300, 400], "forward": {"rev-vdW-DF2_zero_point_change_to_the_top_eV": -0.1, "rev-vdW-DF2_prefactor_over_the_top_at_300_°C_per_s": "5.9e+13", "log10_rate_constant_per_s": {"rev-vdW-DF2": [3.6, 5.5, 6.8], "r²SCAN+rVV10": [2.0, 4.1, 5.6], "optB88-vdW": [3.5, 5.4, 6.7], "RPBE": [6.1, 7.5, 8.5], "range": [4.1, 3.4, 2.9], "range_without_RPBE": [1.6, 1.4, 1.2]}}, "backward": {"rev-vdW-DF2_zero_point_change_to_the_top_eV": 0.06, "rev-vdW-DF2_prefactor_over_the_top_at_300_°C_per_s": "7.7e+11", "log10_rate_constant_per_s": {"rev-vdW-DF2": [-1.5, 0.8, 2.4], "r²SCAN+rVV10": [-1.7, 0.7, 2.3], "optB88-vdW": [-1.9, 0.5, 2.1], "RPBE": [-2.1, 0.3, 2.0], "range": [0.6, 0.5, 0.4], "range_without_RPBE": [0.4, 0.3, 0.3]}}}, "in_rev-vdW-DF2": {"apart": {"HCO*": "C to 1 Mo and 1 Si; O to 1 Mo and 1 Si", "CO*": "C to 1 Mo", "H*": "H to 1 Mo"}, "along_the_path": {"before": {"eV_against_the_top_on_the_structures_mesh": -0.51, "parting_C1–H2_Å": 1.11, "bonded": "C to 1 Mo and 1 Si; O to 1 Si"}, "top": {"eV_against_the_top_on_the_structures_mesh": 0.0, "parting_C1–H2_Å": 1.16, "bonded": "C to 1 Mo"}, "after": {"eV_against_the_top_on_the_structures_mesh": -0.89, "parting_C1–H2_Å": 2.21, "bonded": "C to 1 Mo; H to 1 Mo and 1 Si"}}, "at_the_top": {"bonds_to_the_slab_Å": {"C1–Mo(s)": [2.0]}, "own_bonds_Å": {"C1–H2": 1.16, "C1–O3": 1.24}, "bader_charge_e": -0.63, "bader_charges_e": {"C1": 0.45, "H2": 0.03, "O3": -1.12}, "work_function_eV": {"clean": 4.45, "with_it": 4.64}, "d_band_centre_of_the_bonded_atoms_when_clean_eV": -0.11, "largest_move_of_a_slab_atom_Å": 0.16, "wavenumbers_cm-1": "349i 109 136 329 349 574 1032 1525 2401", "structure_Å": "C1 0.00 0.00 1.76; H2 0.64 0.80 2.30; O3 -0.74 -0.78 2.37; Mo(s) 0.62 0.75 0.00"}}, "run_times": ["a search for a fragment's poses with the learned potential PET-MAD (87 atoms): 192 s on 16 vCPUs (Intel Xeon).", "a search for a step's saddles with the learned potential PET-MAD (87 atoms): 761 s on 16 vCPUs (AMD EPYC).", "rev-vdW-DF2 search for a saddle and its ends in our DFT code, with the learned potential PET-MAD choosing the steps, 2 runs (87 atoms): 395 to 558 s each on 16 vCPUs (AMD EPYC, Intel Xeon).", "rev-vdW-DF2 relaxation of a slab in our DFT code (84 atoms): 23 s on 16 vCPUs (AMD EPYC).", "rev-vdW-DF2 single point on a slab in our DFT code, with a search for lower electronic states, 3 runs (84 to 87 atoms): 35 to 424 s each on 16 vCPUs (AMD EPYC, Intel Xeon).", "r²SCAN+rVV10 single point on a slab in our DFT code, with a search for lower electronic states, 2 runs (84 to 87 atoms): 143 to 251 s each on 16 vCPUs (AMD EPYC, Intel Xeon).", "optB88-vdW single point on a slab in our DFT code, with a search for lower electronic states, 2 runs (84 to 87 atoms): 63 to 87 s each on 16 vCPUs (Intel Xeon).", "RPBE single point on a slab in our DFT code, with a search for lower electronic states, 2 runs (84 to 87 atoms): 64 to 101 s each on 16 vCPUs (Intel Xeon).", "searches for saddles and their ends with a learned potential, and not DFT (87 atoms): 18 s on one shared H100.", "rev-vdW-DF2 force constants of an adsorbate by finite differences in our DFT code (87 atoms): 584 s on 16 vCPUs (Intel Xeon)."]}